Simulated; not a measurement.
{"formula": "C2H5LiS", "space_group": "P2_1/c", "property": "Seebeck coefficient against doping and temperature", "of": {"carriers": "electrons"}, "method": {"name": "Boltzmann equation at a constant relaxation time, on r²SCAN's bands with spin–orbit coupling and without rVV10", "program": "The DFT code and BoltzTraP2 26.3.1", "known_error": "In our only tests with gaps over 1 eV in r²SCAN, on three oxides and TiCoSb, whose gaps reach 2.2 eV, it fell short of all 14 measured coefficients, typically by a third. Our checks add no k-points between the lines that a note describes, so a value can occasionally be off by several times what they show, above all where many bands cross near an edge, as in a supercell."}, "notes": ["Each mass is that of one parabolic band with as many electrons and the same conductivity or Seebeck coefficient.", "The values without an axis are for grains of all orientations side by side. In so low a symmetry the axes are the conductivity's principal ones, which are found anew at each doping and temperature.", "While one sign of carrier conducts, the coefficient depends on how the relaxation time changes with energy, and not on its length. The second set of values has scattering in proportion to the density of states, which in doped crystals missed measurements by more, nearly always falling short, and sometimes had the wrong sign.", "The highest power factor is sought among the dopings of 10¹⁷ to 10²¹ per cm³ that give the coefficient the carriers' own sign, and leave the Fermi level within 0.5 eV of the gap.", "Doping only moves the Fermi level in the static crystal's bands, which is crude at 10²¹ per cm³. Phonon drag and polarons are left out, and whether the crystal can be so doped or so heated isn't calculated.", "The remaining notes are on the crystal's structure and ground state.", "The gap in r²SCAN+rVV10 is typically 20 to 30% too narrow, by our tests."], "values": {"net_doping_per_cm3": [1e+18, 1e+19, 1e+20, 1e+21], "seebeck_coefficient_microvolt_per_K": {"300 K": [-489, -294, -122, -30], "600 K": [-581, -384, -196, -60], "900 K": [-636, -438, -245, -89]}, "seebeck_coefficient_with_scattering_by_density_of_states_microvolt_per_K": {"300 K": [-440, -247, -84, -2], "600 K": [-527, -330, -144, -11], "900 K": [-576, -378, -186, -27]}, "seebeck_coefficient_by_axis_microvolt_per_K": {"best conducting": {"300 K": [-492, -297, -125, -35], "600 K": [-586, -389, -201, -72], "900 K": [-645, -447, -255, -105]}, "second": {"300 K": [-489, -294, -121, -23], "600 K": [-579, -382, -192, -41], "900 K": [-628, -431, -236, -65]}, "third": {"300 K": [-486, -290, -117, -29], "600 K": [-575, -378, -190, -57], "900 K": [-629, -431, -239, -82]}}, "conductivity_over_relaxation_time_1e18_per_ohm_m_s": {"300 K": [0.029, 0.28, 2.7, 20], "600 K": [0.027, 0.26, 2.6, 19], "900 K": [0.024, 0.24, 2.3, 17]}, "conductivity_over_relaxation_time_by_axis_1e18_per_ohm_m_s": {"best conducting": {"300 K": [0.036, 0.36, 3.6, 29], "600 K": [0.035, 0.35, 3.4, 28], "900 K": [0.032, 0.32, 3.2, 27]}, "second": {"300 K": [0.027, 0.27, 2.6, 18], "600 K": [0.025, 0.25, 2.4, 16], "900 K": [0.022, 0.22, 2.1, 14]}, "third": {"300 K": [0.022, 0.22, 2.0, 13], "600 K": [0.02, 0.19, 1.9, 13], "900 K": [0.017, 0.17, 1.6, 12]}}, "fermi_level_above_the_conduction_band_bottom_eV": {"300 K": [-0.08, -0.02, 0.07, 0.31], "600 K": [-0.22, -0.1, 0.04, 0.3], "900 K": [-0.39, -0.21, -0.01, 0.28]}, "conductivity_mass_in_electron_masses": {"300 K": [0.99, 0.99, 1.0, 1.4], "600 K": [1.1, 1.1, 1.1, 1.5], "900 K": [1.2, 1.2, 1.2, 1.6]}, "seebeck_mass_in_electron_masses": {"300 K": [0.97, 0.97, 0.99, 1.0], "600 K": [0.99, 0.99, 1.0, 1.0], "900 K": [1.0, 1.0, 1.0, 1.0]}, "highest_power_factor_over_relaxation_time_1e10_W_per_m_K2_s": {"300 K": 4.1, "600 K": 11, "900 K": 17}, "doping_at_that_power_factor_per_cm3": {"300 K": 8e+19, "600 K": 2e+20, "900 K": 3e+20}, "seebeck_coefficient_at_that_power_factor_microvolt_per_K": {"300 K": -136, "600 K": -146, "900 K": -156}, "gap_of_these_bands_eV": 3.67}, "structure": {"cell": {"a": 8.008, "b": 5.092, "c": 9.616, "beta": 102.57}, "sites": [["Li", "4e", 0.0062, 0.1473, 0.4034], ["C", "4e", 0.1869, 0.6907, 0.9696], ["C", "4e", 0.3421, 0.0861, 0.8149], ["H", "4e", 0.2579, 0.7295, 0.5715], ["H", "4e", 0.2722, 0.5502, 0.9331], ["H", "4e", 0.3096, 0.2388, 0.7335], ["H", "4e", 0.4181, 0.171, 0.9126], ["H", "4e", 0.4151, 0.5675, 0.276], ["S", "4e", 0.1423, 0.5497, 0.3452]], "relaxed_in": "r²SCAN+rVV10", "starting_structure": "a measured one from the Crystallography Open Database"}, "ground_state": {"method": "r²SCAN+rVV10", "program": "dft", "energy_above_hull_meV_per_atom": 265, "magnetic_order": "none"}, "notes_on_the_results": {"notes": ["The bands have a gap of 3.67 eV, against a gap of 3.67 eV without spin–orbit coupling.", "Within 0.3 eV of their bottom, the conduction bands have minima at the zone-boundary point k = (0.5, 0, 0) (one valley). Here k is in the reciprocal axes of the conventional cell. Valleys with a barrier of under 15 meV between them count as one. Where two bands cross, the interpolation can make the crossing look like a valley.", "The sums count the calculated bands' states within 1.2 eV of the band edges, with BoltzTraP2's limit on the Fermi function's argument (fd._FD_XMAX) set to 60. For the second set, our script finds the mean squared velocity at each energy in bins of 0.005 meV, on up to eight randomly shifted k-meshes.", "BoltzTraP2 interpolated the bands from 925 k-points that symmetry leaves distinct, and misses further points near the edges by about 1 meV. The crystal's lattice planes lie up to 9.4 Å apart, so each k-point near a band edge was put on a line of 16 across the zone, at right angles to those planes. As a check, the sums were repeated with lines of half as many, and with a Fourier series that is smoother from one line to the next, each time with other random shifts. That changes the given tables of Seebeck coefficients and conductivities by 4% or less, with a coefficient's size taken as at least 86 μV/K and at most 500.", "The remaining notes are on the crystal's structure and ground state.", "Its volume ends 6% smaller than in the measured structure from which it began. The calculation leaves out thermal and zero-point expansion."]}, "run_times": {"this_property": ["r²SCAN single point (36 atoms, 24 k-points): 9 s on 4 vCPUs (AMD EPYC).", "r²SCAN single point (36 atoms, 100 k-points): 8 s on 16 vCPUs (AMD EPYC).", "r²SCAN single point with band energies, 3 runs (36 atoms, 24 k-points): from 8 s (bands at 44 k-points) to 12 s (bands at 79 k-points) on 16 vCPUs (AMD EPYC), summing to 28 s.", "r²SCAN+SOC single point with band energies, 3 runs (36 atoms, 24 k-points): from 10 s (bands at 5 k-points) to 72 s (bands at 216 k-points) on 16 vCPUs (AMD EPYC), summing to 1.7 min.", "r²SCAN+SOC single point with band energies, 3 runs (36 atoms, 24 k-points, bands at 239 k-points): 45 s to 3.0 min each on 16 vCPUs (Intel Xeon), summing to 5.9 min.", "BoltzTraP2, band interpolation and Boltzmann transport, 3 runs (36 atoms, 12 bands): from 19 s (472 irreducible k-points) to 25 s (925 irreducible k-points) on 4 vCPUs (AMD EPYC), summing to 66 s.", "BoltzTraP2, band interpolation and search for valleys (36 atoms, 12 bands, 214 irreducible k-points): 2 s on 4 vCPUs (Intel Xeon).", "Together these used 2.3 vCPU-hours."]}}